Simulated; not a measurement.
{"formula": "Fe2VCl8", "space_group": "C2/m", "property": "magnetic ground state among collinear orders", "method": {"name": "r²SCAN+U+rVV10 (U = 2.5 eV on Fe and 1 eV on V)", "program": "dft", "known_error": "On oxides and halides with a U in our tests, it told rightly whether a magnet has a net moment or is an antiferromagnet in 158 of 184, missed measured ordered moments by 0.3 μB on average, and gave an order to 10 of 11 that really have none. Its competing phases and elements may have used any of our builds. Put on one zero, their energies agreed within 0.13 meV per atom in nine of ten, but about one magnetic run in fifty ended in another state."}, "notes": ["The moments are spins alone, and a site's is that within a sphere whose radius is about 0.4 of its atom's shortest bond.", "A label such as Cl1 counts that element's sites, in the structure's order.", "In our tests on five chlorides and bromides, the gap in r²SCAN with a U was up to 1.5 eV too narrow."], "caution": "Some of these results are doubtful; see the notes after them.", "structure": {"cell": {"a": 12.628, "b": 7.36, "c": 5.892, "beta": 92.38}, "sites": [["Fe", "4i", 0.1695, 0, 0.6233], ["V", "2a", 0, 0, 0], ["Cl", "4i", 0.1641, 0, 0.2418], ["Cl", "4i", 0.3348, 0, 0.7269], ["Cl", "8j", 0.0796, 0.2344, 0.7653]], "relaxed_in": "r²SCAN+U+rVV10 (U = 2.5 eV on Fe and 1 eV on V)", "starting_structure": "a calculated one from the Alexandria database"}, "values": {"magnetic_order": "antiferromagnetic", "kind_of_order_is_decided_in_this_method": true, "net_moment_μB_per_formula_unit": 0.0, "site_moments_μB": {"Fe": [3.8, -3.8], "V": [2.27, -2.27], "Cl1": [0.11, -0.11], "Cl2": [0.18, -0.18], "Cl3": [0.12, -0.12]}, "list_of_orders_from_another_structure_or_filling": [{"order": "the ground state's order (spins opposed in all of the Fe–V pairs at 3.15 Å, all at 4.17 Å and 2/3 of the Fe–Fe pairs at 4.47 Å)", "energy_meV_per_magnetic_atom": -212}, {"order": "Fe opposed to V (spins opposed in all of the Fe–V pairs at 3.15 Å, all at 4.17 Å and none of the Fe–Fe pairs at 4.47 Å)", "energy_meV_per_magnetic_atom": -207}, {"order": "spins opposed in all of the Fe–V pairs at 3.15 Å, none at 4.17 Å and 1/3 of the Fe–Fe pairs at 4.47 Å", "energy_meV_per_magnetic_atom": -182}, {"order": "parallel spins (1.6 μB on V)", "energy_meV_per_magnetic_atom": 0}]}, "ground_state": {"method": "r²SCAN+U+rVV10", "program": "dft", "energy_above_hull_meV_per_atom": 87}, "notes_on_the_results": {"notes": ["By their coarse meshes of k-points, the list's energies can be several meV off.", "The runs in the list of orders had another structure, spin state or filling of the orbitals than the ground state, so their energies don't measure the coupling of its spins.", "The crystal's relaxation moved far from the starting structure.", "Spins are opposed in all of the Fe–V pairs at 3.15 Å and in all at 4.17 Å. The spins form alternating (1 0 −1) layers, 2.7 Å apart.", "This is the lowest state found from 31 collinear starts. The list's distances and energies, per Fe or V atom, are from rougher runs with fewer k-points, on one structure close to the final one. With the two compared states relaxed and with the full k-points, this state lies 134 meV per Fe or V atom below parallel spins. The list leaves out further states, from −178 up.", "Parallel spins gain 32 meV per Fe or V atom when they are relaxed from the opposed order's symmetrised structure and larger moments. That shifts atoms by up to 0.18 Å, and the gain includes any tilts or other moves that come with it. The comparison of the orders is with that state.", "A run that starts from free atoms' orbitals, with high parallel spins, ends instead in another insulating state. That lies 2 meV per atom above the lowest state that a search of the orbitals finds, with both on a starting guess that a learned potential had relaxed and DFT hadn't."]}}